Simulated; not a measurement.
{"material": "amorphous B₆₁Si₂₃Y₁₆ oxide", "nominal_atomic_percent": {"B": 23.33, "O": 61.76, "Si": 8.8, "Y": 6.12}, "how_its_cells_were_made": "The learned potential PET-MAD-S 1.6 cooled 6 melts of about 102 atoms (starting temperature 3600 to 4400 K) at 99 to 120 K/ps, with its pressure corrected to DFT's, to 45% of their starting temperature, and then to 300 K in a few ps. VASP, in r²SCAN+rVV10 without spin, then relaxed each glass's atoms and volume at 0 K. Springs kept the hot anions from pairing. So fast a quench leaves more disorder than a real glass has, and the composition may really crystallise or unmix.", "cell": "Number 3 of 6. One cell's values scatter about the glass's.", "atoms_in_the_cell": {"B": 23, "O": 63, "Si": 9, "Y": 7}, "structure": {"method": "A learned potential's quench, last relaxed in r²SCAN+rVV10 by our DFT code.", "cubic_cell_side_angstrom": 10.635, "positions_angstrom": {"B": [[2.06, 2.96, 3.61], [3.91, 4.63, 1.52], [4.13, 1.71, 3.81], [6.25, 0.96, 1.42], [6.41, 7.37, 10.08], [2.07, 4.59, 10.41], [9.9, 7.43, 5.66], [5.26, 7.6, 8.02], [2.51, 10.18, 0.39], [8.32, 3.41, 8.55], [1.83, 8.85, 2.37], [9.67, 10.6, 8.46], [10.39, 1.68, 6.75], [9.21, 9.85, 2.29], [0.27, 4.27, 3.84], [7.52, 4.06, 6.45], [9.49, 0.61, 0.34], [8.5, 1.51, 2.56], [9.17, 2.84, 4.81], [5.36, 1.41, 9.89], [7.42, 0.95, 8.61], [1.5, 6.8, 6.53], [9.88, 8.03, 8.04]], "O": [[6.42, 0.58, 9.42], [1.2, 3.48, 9.98], [7.79, 3.33, 5.36], [3.33, 4.28, 0.32], [6.34, 10.23, 1.45], [8.09, 4.57, 1.69], [0.45, 2.73, 7.28], [4.39, 6.71, 8.69], [9.46, 9.96, 0.9], [7.34, 8.76, 4.57], [0.84, 3.22, 2.99], [6.54, 7.77, 8.76], [9.61, 1.75, 5.63], [3.96, 5.47, 5.72], [9.7, 0.8, 9.67], [9.11, 3.68, 9.59], [6.19, 4.42, 6.73], [4.5, 1.93, 9.01], [10.32, 6.89, 8.57], [0.62, 7.41, 5.69], [3.3, 0.58, 6.93], [4.73, 8.6, 2.74], [9.27, 8.07, 6.77], [4.72, 8.95, 7.83], [9.16, 6.92, 4.68], [2.94, 2.06, 3.16], [8.85, 2.59, 3.41], [4.12, 9.11, 5.36], [5.37, 1.61, 0.6], [7.15, 6.33, 10.52], [4.89, 2.55, 4.54], [7.52, 7.02, 2.45], [8.45, 4.31, 7.46], [1.54, 9.67, 1.31], [10.55, 0.48, 7.46], [1.46, 7.55, 2.15], [10.04, 4.02, 4.82], [7.51, 2.32, 8.28], [5.79, 0.2, 6.49], [3.16, 5.44, 2.45], [0.58, 5.52, 3.38], [9.57, 6.41, 0.77], [2.05, 0.27, 10.03], [9.43, 8.62, 2.81], [8.23, 0.01, 8.0], [2.23, 7.89, 10.01], [4.49, 0.4, 3.63], [3.83, 9.95, 0.67], [9.27, 1.68, 1.19], [2.13, 5.44, 9.17], [1.2, 5.33, 0.8], [5.11, 4.25, 1.89], [8.81, 0.23, 3.05], [5.78, 7.11, 6.68], [6.34, 5.64, 4.48], [7.07, 1.72, 2.21], [3.21, 3.38, 7.16], [9.98, 9.18, 8.8], [2.37, 9.31, 3.51], [2.25, 7.46, 7.42], [1.5, 5.39, 6.51], [5.56, 8.0, 0.3], [2.21, 3.69, 4.74]], "Si": [[2.8, 6.92, 8.9], [8.05, 6.11, 1.21], [4.34, 10.03, 6.7], [2.78, 4.43, 6.05], [5.11, 9.17, 1.26], [3.95, 9.52, 3.82], [1.66, 5.94, 2.24], [8.23, 7.83, 3.66], [5.55, 5.74, 5.83]], "Y": [[2.19, 1.75, 8.55], [0.16, 4.64, 8.29], [10.04, 3.8, 0.97], [5.1, 2.27, 6.82], [0.19, 8.03, 0.06], [6.62, 3.83, 3.26], [7.1, 9.04, 6.64]]}}, "density": {"method": "The volume that VASP's r²SCAN+rVV10 gave after the learned potential's quench.", "known_error": "It was 4% from the measured density (root mean square) in 45 oxide glasses and dense films.", "g_per_cm3": 2.94}, "thermal_conductivity": {"method": "Calculated by the harmonic theory of Allen and Feldman, in r²SCAN+rVV10 without spin, by our plane-wave PAW DFT code. That relaxed the cell's atoms again at its volume, to 0.003 eV/Å, and found its force constants by perturbation theory, at 500 eV and Γ. They were interpolated to 4×4×4 wavevectors, with the long-ranged forces of the Born charges. A mode's diffusivity sums its couplings to the others by the heat flux, and we gave that sum's delta function a Gaussian's standard deviation of 1.7 meV, which is four spacings of the lower half of the modes. The modes have Bose–Einstein statistics, and the structure is frozen at every temperature. Anharmonicity, the long free paths of sound waves, any electrons' heat and a film's interfaces are left out.", "known_error": "It usually reads low, and it failed its check on films. For about 55 bulk oxide glasses at room temperature, it gave a median 0.8 of the measured value, and 0.65 to 1.1 for eight in ten. About a quarter of those were measured as diffusivities, which we multiplied by our own heat capacities. For 19 oxide and nitride films the median was 0.8 too, but that range was 0.5 to 1.6, and it predicted the changes between one laboratory's films no better than assuming none. In–Zn and In–Ga–Zn oxides read 0.45 to 0.75, and no oxide of Hf or Zr could be checked. Other temperatures are nearly unchecked, and the cold values can be much lower still, as Si₃N₄'s was at 100 K.", "at_300_k_w_per_m_k": 0.703, "along_x_y_and_z_at_300_k_w_per_m_k": [0.615, 0.643, 0.851], "by_temperature_w_per_m_k": {"100 K": 0.361, "150 K": 0.485, "200 K": 0.576, "250 K": 0.647, "300 K": 0.703, "400 K": 0.788, "500 K": 0.846, "600 K": 0.887}}, "dielectric_response": {"method": "Perturbation theory in r²SCAN+rVV10 by our DFT code, on a shifted 2×2×2 mesh, with the ions' part from the harmonic modes at Γ. One soft mode can dominate that part in a cell.", "known_error": "These weren't themselves checked against measurements. In 356 oxide cells both constants were a median 2% above those of a method in VASP, whose static constant erred by about 25% against measured oxides. That one was 1.6 to 1.8 times too high for five of nine films with much La or Zr, and only 0.4 to 0.6 of the four highest measured constants, those of Nb₂O₅, SrTa₂O₆, LaLuO₃ and a bismuth borate.", "electronic_dielectric_constant": 2.64, "static_dielectric_constant": 6.38, "mean_born_charges_e": {"B": 2.34, "O": -1.73, "Si": 3.29, "Y": 3.67}}, "run_times": ["r²SCAN+rVV10 relaxation, perturbation theory with a field and Allen–Feldman sums in our DFT code (102 atoms): 405 s on 16 vCPUs (AMD EPYC)."]}